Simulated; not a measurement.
{"property": "adsorption energy", "adsorbate": "MeSH", "adsorbate_name": "methanethiol", "adsorbate_formula": "CH4S", "surface": "bare Cu(111)", "series": ["Adsorption of H2S and the thiols, RSH, on bare Cu(111), changing the group R", "Adsorption of MeSH on the close-packed faces of bare metals, changing the metal", "Adsorption of MeSH on the metals, nitrides and oxides that meet in selective deposition, changing the surface"], "definition": "The energy of the slab with one adsorbate, less those of the relaxed clean slab and the free adsorbate, so that a negative one means binding. It has no zero-point, thermal or spin–orbit term.", "method": "Plane-wave PAW DFT, with a dipole correction and Gaussian smearing of 0.2 eV, extrapolated to none. r²SCAN+rVV10 relaxed the slabs at a cutoff of 570 eV with a shifted 2×2 mesh, and their energies are single points with a shifted 4×4 mesh. rev-vdW-DF2, vdW-DF2 and RPBE each relaxed the lowest structure and its references again, with no search of its own (so a looser form may be lower in it) and with the slab scaled to its own lattice, at 510 eV (570 for vdW-DF2). The free adsorbate is in a box, at Γ with 0.01 eV of smearing. The DFT code's cutoffs are the middle of a smooth edge, and its single points have its search for lower electronic states. The slab's runs have no spin.", "slab": "The slab was cut from the bulk crystal, with 4 atomic layers. The lowest 2 are held at the bulk's places. Its cell has 64 Cu, and one adsorbate on one side, which is 1.14 per nm².", "search": "The learned potential PET-MAD with D3 and another learned potential proposed poses from 208 starts and 48 further moves. DFT took a few steps in 10 trials, and went on to relax 3. The search was for the whole molecule, and didn't look for its reactions, whose products may lie much lower. Starts were put in contact, so a barrier may lie between the gas and a structure here.", "known_errors": "Against 16 measured energies of NH₃ and small organic molecules on Cu, Ag, Au and Pt, r²SCAN+rVV10 failed our check. It missed them by 0.22 eV on average (31% of their mean), always binding too strongly, and changes between like cases by 0.22 eV (42%). The other methods' errors in the energies were 11% in rev-vdW-DF2, 34% in vdW-DF2 and 55% in RPBE (4 cases). Against the RPA on its own structures, on Cu, Ru, Mo and TiN, r²SCAN+rVV10 bound molecules more strongly by 0.42 eV on average (44%, in 38 cases), and atoms and radicals by 0.45 eV (12%, in 17). rev-vdW-DF2 did so by 21% and 13%. In 70 random cases, two searches that were at least as thorough as this one differed by over 0.05 eV in five (by up to 1.2 eV, or about 50%), and in a sixth only one of them found a minimum with the molecule whole. So a lower structure is missed in a few per cent or more. In 25 cases, 1.3 to 2 times the area moved the energy by 0.02 eV on average (1%), and 0.19 at most. On ten metallic faces two more held layers moved CO's and O's energies by 0.06 eV on average (2%), and by 0.13 at most.", "adsorption_energy_eV": {"r²SCAN+rVV10": -0.86, "rev-vdW-DF2": -0.71, "vdW-DF2": -0.44, "RPBE": -0.13}, "agreement": "The 4 functionals agree on the sign. They span 0.73 eV, or 85% of r²SCAN+rVV10's value.", "in_r²SCAN+rVV10": {"geometry": {"about": "A bond here is a distance within 0.4 Å of the sum of two covalent radii, or 0.3 Å with H.", "binding": "Its S is bonded to 1 Cu of the surface.", "bonds_to_the_surface": {"adsorbate S (which had bonds to 1 C and 1 H) to surface Cu": {"ang": [2.31], "bond_index_ICOBI": [0.23]}}, "height_of_its_lowest_S_over_the_outermost_Cu_ang": 2.44, "its_most_changed_bonds_free_and_adsorbed_ang": {"S–C": [[1.813, 1.82]], "S–H": [[1.342, 1.348]], "C–H": [[1.088, 1.09], [1.087, 1.088], [1.088, 1.089]]}, "angles_free_and_adsorbed_deg": {"at its bonded S": [[97.0], [97.2]]}, "largest_move_in_the_slab_but_for_H_ang": {"Cu": 0.13}, "shortest_distance_to_its_periodic_images_ang": 7.0}, "parts_of_the_energy_eV": {"straining_the_slab": 0.05, "straining_the_adsorbate": 0.01, "joining_the_two_in_those_shapes": -0.92}, "rVV10's_term_within_the_whole_eV": -0.28, "bader_charges_e": {"net_on_the_adsorbate's_atoms": 0.09, "at_its_closest_bonds_before_and_after": {"adsorbate S (which had bonds to 1 C and 1 H)": [0.02, 0.03], "surface Cu": [-0.03, 0.09]}}, "dipole_of_the_free_adsorbate_debye": 1.59, "work_function_clean_and_covered_eV": [4.93, 3.95], "d_band_centre_of_the_clean_site_from_the_fermi_level_eV": {"Cu": -2.61}, "vibrations": {"about": "Harmonic and unscaled. The slab is fixed but for atoms bonded to the adsorbate (unless 6.5 or more times as heavy as their partner), so some modes are partly the slab's. The zero-point change is with all of it fixed. The adsorbed list has only modes with over 12% of their kinetic energy on the adsorbate. Modes against the surface are rough, and those under 100 cm⁻¹ aren't listed.", "free_per_cm": [3139, 3135, 3045, 2685, 1483, 1469, 1348, 1098, 976, 801, 710, 241], "adsorbed_per_cm": [3139, 3123, 3023, 2612, 1454, 1447, 1331, 1074, 968, 784, 681, 458, 221, 177, 168, 154, 139, 106], "change_of_zero_point_energy_on_adsorption_eV": 0.03}, "structure": {"about": "In Å, from the slab's nearest atom, with z along the outward normal.", "cell_ang": [[10.07, 0.0, 0.0], [-5.035, 8.721, 0.0], [0.0, 0.0, 27.0]], "adsorbate": ["C -1.49 0.04 3.04", "S 0.17 0.01 2.31", "H -1.41 0.18 4.12", "H -2.10 0.81 2.58", "H -1.93 -0.94 2.82", "H 0.48 1.30 2.55"], "nearest_atoms_of_the_slab": ["Cu 0.00 0.00 0.00", "Cu -2.54 -0.01 -0.16", "Cu 1.27 2.20 -0.15", "Cu -1.27 2.20 -0.15", "Cu -1.27 -2.20 -0.15", "Cu 2.55 0.00 -0.15", "Cu -3.78 2.18 -0.13", "Cu 1.27 -2.20 -0.14", "Cu -3.78 -2.19 -0.13", "Cu -5.03 0.00 -0.13"]}}, "as_the_other_functionals_relaxed_it": {"rev-vdW-DF2": {"lattice_longer_by_percent": 1.3, "bond_from_its_S_to_Cu_ang": 2.35}, "vdW-DF2": {"lattice_longer_by_percent": 5.4, "bond_from_its_S_to_Cu_ang": 2.57}, "RPBE": {"lattice_longer_by_percent": 3.2, "bond_from_its_S_to_Cu_ang": 2.47}}, "orbital_levels_from_the_vacuum_eV": {"about": "An empty level within 1.2 eV of the vacuum is left out.", "r²SCAN+rVV10": {"free_adsorbate": {"highest_filled": -5.79}}}, "runs_below": "They are those on the slab with its adsorbate, and any that ran out of memory. The references' had like inputs, and are left out with their warnings. The first steps were stopped after six on purpose, which the DFT code can call a failure.", "run_times": ["relaxations with a learned potential, and not DFT (70 atoms): 27 s on one shared H100.", "search for poses with the learned potential PET-MAD-S 1.6.0 and D3 (70 atoms): 940 s on 16 vCPUs (AMD EPYC).", "r²SCAN+rVV10 first steps from several poses in the DFT code, 3 runs (70 atoms): 481 to 857 s each on 8 vCPUs (AMD EPYC).", "r²SCAN+rVV10 relaxation, 3 runs (70 atoms): 386 to 657 s each on 8 vCPUs (AMD EPYC).", "r²SCAN+rVV10 forces at displaced structures, for vibrations, in the DFT code, 2 runs (70 atoms): 2,680 to 2,780 s each on 8 vCPUs (AMD EPYC).", "r²SCAN+rVV10 single point, 3 runs (70 atoms): 292 to 520 s each on 16 vCPUs (AMD EPYC).", "rev-vdW-DF2 relaxation (70 atoms): 416 s on 8 vCPUs (AMD EPYC).", "rev-vdW-DF2 single point (70 atoms): 78 s on 16 vCPUs (AMD EPYC).", "vdW-DF2 relaxation (70 atoms): 576 s on 8 vCPUs (AMD EPYC).", "vdW-DF2 single point (70 atoms): 102 s on 16 vCPUs (AMD EPYC).", "RPBE relaxation (70 atoms): 420 s on 8 vCPUs (AMD EPYC).", "RPBE single point (70 atoms): 68 s on 16 vCPUs (AMD EPYC)."]}